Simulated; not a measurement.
{"formula": "CsSnI3", "space_group": "Pnma", "property": "the band gap in LAK, TASK, mTASK or HLE17, semilocal stand-ins for a hybrid", "method": {"name": "a meta-GGA made for gaps, starting from the crystal as relaxed in r²SCAN+rVV10", "program": "VASP 6.6.1", "settings": {"functional": "LAK"}, "run_in": "LAK", "in_general": "Each meta-GGA is self-consistent on the ground state's structure and magnetic order, without spin–orbit coupling. Against measured gaps, our mean signed errors for s–p semiconductors and for insulators over 4.5 eV were: TASK +0.1 and −0.5 eV, mTASK +0.4 and +0.5, LAK −0.2 and −2.4, HLE17 −0.3 and −1.7, and r²SCAN −0.6 and −2.5. All were low for oxides with empty d shells, and TASK averaged −0.7 in oxides and fluorides. VASP gives the levels, and our own scripts find the band edges. Any check in GPAW calls Libxc through a wrapper of our own for LAK and HLE17, and makes some of its PAW files afresh.", "caveats": ["Two forms have this group. This is the black perovskite, and the yellow form is calculated apart."]}, "structure": {"cell": {"a": 8.816, "b": 12.326, "c": 8.381}, "sites": [["Cs", "4c", 0.07, 0.25, 0.526], ["Sn", "4a", 0, 0, 0], ["I", "4c", 0.0018, 0.25, 0.0623], ["I", "8d", 0.1992, 0.5311, 0.3055]], "relaxed_in": "r²SCAN+rVV10", "starting_structure": "a calculated one from the Materials Project"}, "values": {"band_gap_in_LAK_in_eV": 0.87, "excess_of_the_least_direct_gap_over_the_band_gap_in_LAK_in_eV": 0}, "notes_on_the_results": {"notes": ["Band gap in LAK, by VASP, on the structure that r²SCAN+rVV10 gave: 0.87 eV, direct, at Γ.", "Band gap in r²SCAN+rVV10 itself, by our DFT code in the ground state: 0.81 eV, direct, at Γ."]}, "run_times": {"this_calculation": ["VASP, LAK ground state and band-edge search (20 atoms, 24 k-points): 20 min on 16 vCPUs (AMD EPYC)."]}}